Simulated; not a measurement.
{"formula": "BiMn(BO3)2", "space_group": "P-1", "property": "orbital make-up of the electronic states", "method": {"name": "r²SCAN+U (U = 1.7 eV on Mn), with Löwdin's projections of the states", "program": "our DFT code", "known_error": "In our tests on eleven compounds of Cr to Ni, VASP's U, which acts on other orbitals than our DFT code's, gave the d states 1 to 9 points more of the valence edge, in one made the lowest empty state another band's, and moved the d states' centre up by up to 0.4 eV and the anion's p down by up to 0.6 in the five where those were compared, while another choice of orbitals often changes a share by 10 to 60% of itself."}, "notes": ["Our DFT code projects the states on free atoms' orbitals, made orthogonal by Löwdin's method, and our own script averages over energy, so counts and shares are approximate.", "A shell's centre is the mean energy of the middle 80% of its filled states, over all its element's atoms, and its marks are the means around their 10% and 90% points. Its count includes its share of the bonds, so a formally empty shell has one too.", "What a shell has below the lowest energy that is counted, as in the 2s bands of N, O and F, is left out, so its count can be short.", "Energies are from the valence-band top, and states are counted down to −12 eV, or −17 for Bi 6s. A shell may have gaps between its marks, so its centre is a mean and needn't be a level. Weight in a distant band can pull a mark far out, and the centre too.", "The U lowers the filled states of the shell that it acts on and raises the empty ones, so these figures depend on its size.", "The shares of the highest filled and the lowest empty state are means over any states that are degenerate with them. Those within 0.3 eV can differ, since a flatter band nearby can outweigh that state.", "The rest of the states lies in shells that aren't named, such as most elements' outer s, or in no orbital, as between the atoms. Most metals' empty p shells aren't projected on, so their neighbours' counts and shares take in part of that weight.", "These states are calculated without spin–orbit coupling, which would split Bi 6p.", "The remaining notes are on the crystal's structure and ground state.", "In our tests on oxides, the gap in r²SCAN with a U missed measured ones by 0.5 eV on average, and was about as often too wide as too narrow.", "r²SCAN+U can choose the wrong magnetic order, or give one to a crystal that really has none.", "With a U, an order of the d orbitals can distort a crystal far more than it really does."], "caution": "The crystal's structure or ground state is in some doubt; see the notes after the results.", "structure": {"cell": {"a": 4.756, "b": 4.885, "c": 5.881, "alpha": 90.99, "beta": 111.99, "gamma": 117.88}, "sites": [["Bi", "1a", 0, 0, 0], ["Mn", "1g", 0, 0.5, 0.5], ["B", "2i", 0.4861, 0.2521, 0.7189], ["O", "2i", 0.2179, 0.4881, 0.2813], ["O", "2i", 0.22, 0.2963, 0.7231], ["O", "2i", 0.4629, 0.9671, 0.7385]], "relaxed_in": "r²SCAN+U (U = 1.7 eV on Mn)", "starting_structure": "a calculated one from the Alexandria database"}, "values": {"filled_shells": {"Bi 6s": {"electrons_per_atom": 1.9, "centre_eV": -8.92, "lower_mark_eV": -10.6, "upper_mark_eV": -1.3}, "Bi 6p": {"electrons_per_atom": 1.2, "centre_eV": -4.98, "lower_mark_eV": -7.1, "upper_mark_eV": -2.7}, "Mn 3d": {"electrons_per_atom": 4.9, "centre_eV": -3.99, "lower_mark_eV": -6.7, "upper_mark_eV": -1.3}, "B 2p": {"electrons_per_atom": 1.0, "centre_eV": -5.64, "lower_mark_eV": -7.2, "upper_mark_eV": -3.0}, "O 2p": {"electrons_per_atom": 5.0, "centre_eV": -4.11, "lower_mark_eV": -7.2, "upper_mark_eV": -1.6}}, "shares_within_0.3_eV_of_the_valence_band_top_percent": {"O 2p": 62, "Mn 3d": 27, "Bi 6s": 6, "B 2p": 1, "Bi 6p": 1, "the rest": 3}, "shares_within_0.3_eV_of_the_conduction_band_bottom_percent": {"Mn 3d": 54, "O 2p": 33, "Bi 6p": 3, "B 2p": 2, "Bi 6s": 1, "the rest": 8}, "shares_of_the_highest_filled_state_percent": {"O 2p": 64, "Mn 3d": 26, "Bi 6s": 7, "B 2p": 1, "the rest": 2}, "shares_of_the_lowest_empty_state_percent": {"Mn 3d": 55, "O 2p": 28, "Bi 6p": 5, "B 2p": 2, "the rest": 10}}, "ground_state": {"method": "r²SCAN+U", "program": "our DFT code", "energy_above_hull_meV_per_atom": 23, "magnetic_order": "antiferromagnetic"}, "notes_on_the_results": {"notes": ["The remaining notes are on the crystal's structure and ground state.", "The crystal's relaxation began in space group R-3 with 10 atoms in the primitive cell, and didn't keep that symmetry.", "The electrons with a U may settle in several states, and this is the lowest that a search found in this cell."]}, "run_times": {"this_property": ["Our DFT code, r²SCAN+U single point with density of states (20 atoms, 120 k-points, 960-point k-mesh for the density of states, spin-polarised): 2.3 min on 16 vCPUs (AMD EPYC)."]}}